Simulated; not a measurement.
{"formula": "TaIrB", "space_group": "Pmma", "property": "Bader charges", "method": {"name": "r²SCAN, with Bader's analysis of the density", "program": "our DFT code", "known_error": "In our tests on over 100 crystals, our DFT code's and VASP's mean charges of an element differed by 0.01 e in the median, and by about 0.3 e at most, in perchlorates, where our DFT code's match a calculation with all the electrons."}, "notes": ["Sites are numbered by element in the order of the structure's list, and are given only where an element's atoms differ by 0.05 e or more.", "A Bader charge is not an oxidation state: in a salt it's usually smaller, and in an alloy it also counts how the atoms share the space.", "Our own script averages the atoms' charges, and gives any maximum of the density on a bond between two like atoms of a non-metal or metalloid to those atoms.", "Electrons between the atoms, as in an electride, count as an atom's unless the density has a maximum there.", "The values leave out spin–orbit coupling."], "structure": {"cell": {"a": 10.461, "b": 3.508, "c": 6.09}, "sites": [["Ta", "2e", 0.25, 0, 0.1452], ["Ta", "4i", 0.041, 0, 0.7759], ["Ir", "2f", 0.25, 0.5, 0.8051], ["Ir", "4j", 0.1233, 0.5, 0.4212], ["B", "2e", 0.25, 0, 0.568], ["B", "4j", 0.086, 0.5, 0.0486]], "relaxed_in": "r²SCAN", "starting_structure": "a calculated one from the Alexandria database"}, "values": {"mean_charges_e": {"Ta": 1.62, "Ir": -1.0, "B": -0.62}, "charges_of_unlike_sites_e": {"Ta1": 1.7, "Ta2": 1.58, "Ir1": -1.04, "Ir2": -0.97, "B1": -0.24, "B2": -0.82}, "mean_basin_volumes_Å3": {"Ta": 11.8, "Ir": 16.9, "B": 8.5}}, "ground_state": {"method": "r²SCAN", "program": "our DFT code", "energy_above_hull_meV_per_atom": 95, "magnetic_order": "none"}, "run_times": {"this_property": ["Our DFT code, r²SCAN single point with Bader charges (18 atoms, 392 k-points): 31 s on 16 vCPUs (Intel Xeon)."]}}